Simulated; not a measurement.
{"formula": "Ag2(HF)2(HF2)F2", "space_group": "C2/c", "property": "a calculation that gave no result", "of": {"calculation": "a fit to the energies of spin orders", "settings": {"transition": "Curie"}}, "method": {"name": "a fit to the energies of spin orders, for the crystal as relaxed in r²SCAN", "program": "The DFT code for the ground state"}, "notes": ["The remaining notes are on the crystal's structure and ground state.", "r²SCAN can choose the wrong magnetic order, or give one to a crystal that really has none."], "caution": "The crystal's structure or ground state is in some doubt; see the notes after the results.", "structure": {"cell": {"a": 10.46, "b": 6.707, "c": 10.281, "beta": 116.65}, "sites": [["Ag", "8f", 0.0685, 0.245, 0.0061], ["H", "4e", 0, 0.5003, 0.25], ["H", "8f", 0.168, 0.0738, 0.7646], ["F", "8f", -0.0157, 0.5016, 0.3523], ["F", "8f", 0.109, 0.0362, 0.628], ["F", "8f", 0.2095, 0.11, 0.8735]], "relaxed_in": "r²SCAN", "starting_structure": "a calculated one from the Alexandria database"}, "ground_state": {"method": "r²SCAN", "program": "dft", "energy_above_hull_meV_per_atom": 43, "magnetic_order": "ferromagnetic", "kind_of_order_is_decided_in_this_method": false}, "notes_on_the_results": {"notes": ["The calculation in r²SCAN gave no ordering temperature. The couplings were to be fitted to the energies of collinear orders. 13 runs were made, in cells of up to 44 atoms, of which 1 is left out, for moments that changed their sizes or directions. The k-meshes have 36 to 63 points. That leaves too few to fix the couplings, so there are no values. Spins that turn over or change size with their order don't follow a Heisenberg model.", "The remaining notes are on the crystal's structure and ground state.", "The magnetic order is undecided, since the lowest states are too close to rank with confidence.", "Without a U, the gap in r²SCAN of a compound with moments on an open d shell can be several times too narrow."]}, "run_times": {"this_calculation": ["r²SCAN single point, 13 runs (spin-polarised): from 13 s to 3.4 min (both of those: 44 atoms, 36 k-points) on 16 vCPUs, summing to 8.0 min."]}}